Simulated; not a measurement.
{"formula": "Y4GeTeS2", "space_group": "P2/m", "property": "electric field gradients and quadrupole couplings", "method": {"name": "r²SCAN", "program": "dft", "known_error": "In our tests on 74 crystals, 83 quadrupole couplings of various elements lay typically 10% from the measured ones, and within 25% four times in five, though small ones can be far off."}, "notes": ["The gradients are for atoms at rest. Vzz is the tensor's principal value of largest size. A coupling is the size of eQVzz/h, for the isotope's tabulated quadrupole moment Q (Stone, IAEA, INDC(NDS)-0833, 2021). A site's number counts its element's sites in the structure's order.", "Spin–orbit coupling is left out, which can move the gradients at and beside Te. In our tests it moved some heavy elements' by next to nothing, and Bi's in Bi₂Se₃ by over half."], "caution": "Some of these results are doubtful; see the notes after them.", "structure": {"cell": {"a": 7.039, "b": 4.083, "c": 7.179, "beta": 109.34}, "sites": [["Y", "2m", 0.2704, 0, 0.7778], ["Y", "2n", 0.2553, 0.5, 0.2352], ["Ge", "1a", 0, 0, 0], ["Te", "1f", 0, 0.5, 0.5], ["S", "1e", 0.5, 0.5, 0], ["S", "1g", 0.5, 0, 0.5]], "relaxed_in": "r²SCAN", "starting_structure": "a calculated one from the Alexandria database"}, "values": {"sites": {"Y1": {"Vzz_1e21_V_per_m2": -1.93, "asymmetry": 0.24}, "Y2": {"Vzz_1e21_V_per_m2": 2.55, "asymmetry": 0.64}, "Ge": {"Vzz_1e21_V_per_m2": -0.77, "asymmetry": 0.13, "isotope": "73Ge", "quadrupole_coupling_size_MHz": 3.65, "highest_NQR_line_MHz": 0.607}, "Te": {"Vzz_1e21_V_per_m2": 4.48, "asymmetry": 0.35}, "S1": {"Vzz_1e21_V_per_m2": -1.45, "asymmetry": 0.3, "Vzz_axis": "at 61° to its shortest bond (to Y)", "isotope": "33S", "quadrupole_coupling_size_MHz": 2.43, "highest_NQR_line_MHz": 1.23}, "S2": {"Vzz_1e21_V_per_m2": -1.85, "asymmetry": 0.43, "Vzz_axis": "at 52° to its shortest bond (to Y)", "isotope": "33S", "quadrupole_coupling_size_MHz": 3.1, "highest_NQR_line_MHz": 1.6}}}, "ground_state": {"method": "r²SCAN", "program": "dft", "energy_above_hull_meV_per_atom": 58, "magnetic_order": "none"}, "notes_on_the_results": {"notes": ["By Löwdin's projections, S1's p orbital along the axis of Vzz holds 1.58 electrons, and the two across it 1.57 each on average; S2's p orbital along the axis of Vzz holds 1.63 electrons, and the two across it 1.60 each on average. These counts move charge from anions to cations, so they compare only between sites with like neighbours, and to about 0.03 electron. In our tests an imbalance of under 0.2 electron followed the gradient poorly.", "At Y1, Y2, Ge and Te, a coarser mesh of k-points may change the gradient by up to a quarter, or by 0.04 × 10²¹ V/m² where it is small."]}, "run_times": {"this_property": ["r²SCAN single point with electric field gradients, 2 runs (8 atoms): 15 s (960 k-points) and 29 s (1,920 k-points) on 16 vCPUs (AMD EPYC).", "r²SCAN single point (8 atoms, 432 k-points): 11 s on 16 vCPUs (AMD EPYC).", "Together these used 15 vCPU-minutes."]}}